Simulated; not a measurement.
{"formula": "TiRu3Be8", "space_group": "P3m1", "property": "Bader charges", "method": {"name": "r²SCAN, with Bader's analysis of the density", "program": "our DFT code", "known_error": "In our tests on over 100 crystals, our DFT code's and VASP's mean charges of an element differed by 0.01 e in the median, and by about 0.3 e at most, in perchlorates, where our DFT code's match a calculation with all the electrons."}, "notes": ["Sites are numbered by element in the order of the structure's list, and are given only where an element's atoms differ by 0.05 e or more.", "A Bader charge is not an oxidation state: in a salt it's usually smaller, and in an alloy it also counts how the atoms share the space.", "Our own script averages the atoms' charges, and gives any maximum of the density on a bond between two like atoms of a non-metal or metalloid to those atoms.", "Electrons between the atoms, as in an electride, count as an atom's unless the density has a maximum there."], "caution": "Some of these results are doubtful; see the notes after them.", "values": {"mean_charges_e": {"Ti": 1.39, "Ru": -2.3, "Be": null}, "charges_of_unlike_sites_e": {"Ru1": -2.39, "Ru2": -1.72, "Ru3": -2.78}, "mean_basin_volumes_Å3": {"Ti": 9.1, "Ru": 22.0, "Be": 3.0}, "electrons_outside_the_atoms_per_formula_unit": null}, "structure": {"cell": {"a": 4.34, "c": 7.11}, "sites": [["Ti", "1a", 0, 0, 0], ["Ru", "1a", 0, 0, 0.363], ["Ru", "1b", "1/3", "2/3", 0.4972], ["Ru", "1b", "1/3", "2/3", 0.8778], ["Be", "1c", "2/3", "1/3", 0.4335], ["Be", "1c", "2/3", "1/3", 0.931], ["Be", "3d", 0.4961, 0.5039, 0.1924], ["Be", "3d", 0.8347, 0.1653, 0.6775]], "relaxed_in": "r²SCAN", "starting_structure": "a calculated one from the Alexandria database"}, "ground_state": {"method": "r²SCAN", "program": "our DFT code", "energy_above_hull_meV_per_atom": 43, "magnetic_order": "none"}, "notes_on_the_results": {"notes": ["The density has maxima away from the nuclei, whose 4.81 electrons per formula unit belong to no atom.", "Some are so faint that a small change of the density could remove them. Be has +1.29 e with them and about +0.95 without, so its charge is not settled.", "The basins leave out 15% of the cell, where the density is under 0.001 electrons per bohr³ or belongs to no atom."]}, "run_times": {"this_property": ["Our DFT code, r²SCAN single point with Bader charges (12 atoms, 972 k-points): 2.0 min on 4 vCPUs (Intel Xeon)."]}}